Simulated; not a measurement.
{"formula": "Ca4MnFe3Si10O30", "space_group": "P1", "property": "effective masses", "method": {"name": "r²SCAN+U without spin–orbit coupling or phonons, as the bare bands' conductivity masses, averaged over each edge's carriers at 300 K", "program": "The DFT code and BoltzTraP2 26.3.1"}, "notes": ["A carrier's mass is the harmonic mean over directions.", "The distance to the next band is the least at one k-point, among the states within 0.1 eV of the edge.", "The moments are held in their order, which a real crystal may have lost at 300 K. Another order, even of nearly the same energy, can halve or double a heavy mass.", "Values are capped at 50 mₑ. A heavier mass is only rough, and the interpolation's noise can make it far too light.", "These masses can depend strongly on the U, and with the same U two codes differed by a quarter in one of our tests. Real carriers in such a crystal may hop as small polarons, which are left out.", "The remaining notes are on the crystal's structure and ground state.", "In our tests on oxides, the gap in r²SCAN with a U missed measured ones by 0.5 eV on average, and was about as often too wide as too narrow.", "r²SCAN+U can choose the wrong magnetic order, or give one to a crystal that really has none."], "caution": "Some of these results are doubtful; see the notes after them.", "values": {"electron_mass_mₑ": "over 50", "electron_masses_by_direction_mₑ": {"along a": "over 50", "at 8° from b": "over 50", "at 7° from the normal to the ab plane": "over 50"}, "electron_density_of_states_mass_mₑ": 14, "effective_density_of_conduction_states_at_300_K_per_cm3": 1.3e+21, "distance_to_the_next_conduction_band_of_its_spin_eV": 0.73, "hole_mass_mₑ": 16, "hole_masses_by_direction_mₑ": {"at 8° from the normal to the bc plane": 8.4, "at 7° from b": 16, "normal to the ab plane": "over 50"}, "hole_density_of_states_mass_mₑ": 10, "effective_density_of_valence_states_at_300_K_per_cm3": 7.9e+20, "distance_to_the_next_valence_band_of_its_spin_eV": 0.0}, "structure": {"cell": {"a": 6.565, "b": 7.467, "c": 11.622, "alpha": 102.26, "beta": 93.08, "gamma": 93.22}, "sites": [["Ca", "1a", 0, 0, 0], ["Ca", "1a", 0.1407, 0.4849, 0.5564], ["Ca", "1a", 0.5224, 1.0293, 0.5321], ["Ca", "1a", 0.6575, 0.4945, 0.0943], ["Mn", "1a", 0.7577, 0.6651, 0.4043], ["Fe", "1a", -0.0081, 0.3054, 0.2729], ["Fe", "1a", 0.6611, 0.1976, 0.8167], ["Fe", "1a", 0.9026, 0.8491, 0.6896], ["Si", "1a", 0.0341, 0.071, 0.4914], ["Si", "1a", 0.1585, 0.2308, 0.758], ["Si", "1a", 0.1677, 0.5462, 0.0992], ["Si", "1a", 0.2442, 0.7314, 0.3579], ["Si", "1a", 0.4134, 0.7821, 0.7322], ["Si", "1a", 0.4911, 0.9586, 0.9917], ["Si", "1a", 0.5002, 0.2747, 0.3301], ["Si", "1a", 0.6263, 0.444, 0.599], ["Si", "1a", 0.7055, 0.9333, 0.2147], ["Si", "1a", 0.9483, 0.5682, 0.8777], ["O", "1a", -0.0127, 0.4119, 0.1346], ["O", "1a", 0.0462, 0.6653, 0.0113], ["O", "1a", 0.0532, 0.6047, 0.3926], ["O", "1a", 0.1001, 0.4458, 0.7879], ["O", "1a", 0.1718, 0.1856, 0.6112], ["O", "1a", 0.1939, 0.7974, 0.6629], ["O", "1a", 0.2012, 0.9478, 0.4169], ["O", "1a", 0.2515, 0.7026, 0.2181], ["O", "1a", 0.28, 0.3179, 0.2881], ["O", "1a", 0.3153, 0.0572, 0.0582], ["O", "1a", 0.344, 0.4494, 0.0325], ["O", "1a", 0.3746, 0.1883, 0.8059], ["O", "1a", 0.4049, 0.8054, 0.8719], ["O", "1a", 0.4581, 0.5661, 0.6723], ["O", "1a", 0.4647, 0.7133, 0.4268], ["O", "1a", 0.4951, 0.3278, 0.4781], ["O", "1a", 0.5554, 0.0571, 0.3048], ["O", "1a", 0.6004, 0.9124, 0.6985], ["O", "1a", 0.6107, 0.8393, 0.0802], ["O", "1a", 0.6741, 0.0905, 0.9559], ["O", "1a", 0.7003, 0.2855, 0.6605], ["O", "1a", 0.6877, 0.3947, 0.2916], ["O", "1a", 0.7585, 0.4377, 0.9002], ["O", "1a", 0.7602, 0.7566, 0.2679], ["O", "1a", 0.7978, 0.5876, 0.5631], ["O", "1a", 0.8599, 0.9345, 0.5271], ["O", "1a", 0.8898, 0.7404, 0.8224], ["O", "1a", 0.9012, 0.0596, 0.1945], ["O", "1a", 0.9697, 0.1011, 0.7899], ["O", "1a", 0.9603, 0.2324, 0.4322]], "relaxed_in": "r²SCAN+U (U = 1.7 eV on Mn and 2.5 eV on Fe)", "starting_structure": "a calculated one from the Materials Project"}, "ground_state": {"method": "r²SCAN+U", "program": "dft", "energy_above_hull_meV_per_atom": 59, "magnetic_order": "antiferromagnetic"}, "notes_on_the_results": {"notes": ["Electrons: 52 mₑ along a, 1100 at 8° from b and 5900 at 7° from the normal to the ab plane, with a harmonic mean of 150. Their density-of-states mass, with all bands and valleys, is 13.6 mₑ. At the edge's own wavevector, the next band of its spin lies 0.75 eV higher. Among the states within 0.1 eV of the edge, that vertical distance falls to about 0.73 eV.", "Holes: 8.37 mₑ at 8° from the normal to the bc plane, 15.9 at 7° from b and 8200 normal to the ab plane, with a harmonic mean of 16.4. Their density-of-states mass, with all bands and valleys, is 9.97 mₑ. At the edge's own wavevector, the next band of its spin lies 0.16 eV lower. Among the states within 0.1 eV of the edge, that vertical distance falls to zero.", "The gap of these bands, 0.82 eV, is well under HSE06's, 2.23, but HSE06 can overstate the gaps of such compounds, so either may be the nearer.", "The magnetic cell is twice as large as the crystal's primitive cell. That folds the bands, so the next band can be the same one, brought from another wavevector.", "A check of the slopes at some points suggests that the interpolation makes the holes about 10% too heavy.", "The remaining notes are on the crystal's structure and ground state.", "The crystal's relaxation moved far from the starting structure."], "on_the_method": {"known_error": "We have no test on magnets or on bands as narrow as its electrons' and holes', whose masses depend strongly on the functional and the U, and whose real carriers often hop as small polarons."}}, "run_times": {"this_property": ["r²SCAN+U single point with band energies, 9 runs (96 atoms, 48 k-points, spin-polarised): from 2.8 min (bands at 2 k-points) to 34 min (bands at 160 k-points) on 16 vCPUs, summing to 2.5 h.", "BoltzTraP2, band interpolation and Boltzmann transport (96 atoms, 10 bands, 337 irreducible k-points): 4 s on 4 vCPUs (AMD EPYC).", "Together these used 40 vCPU-hours."]}}